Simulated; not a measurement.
{"formula": "Sc2Zr3Zn3", "space_group": "Immm", "property": "Bader charges", "method": {"name": "r²SCAN, with Bader's analysis of the density", "program": "our DFT code", "known_error": "In our tests on over 100 crystals, our DFT code's and VASP's mean charges of an element differed by 0.01 e in the median, and by about 0.3 e at most, in perchlorates, where our DFT code's match a calculation with all the electrons."}, "notes": ["Sites are numbered by element in the order of the structure's list, and are given only where an element's atoms differ by 0.05 e or more.", "A Bader charge is not an oxidation state: in a salt it's usually smaller, and in an alloy it also counts how the atoms share the space.", "Our own script averages the atoms' charges, and gives any maximum of the density on a bond between two like atoms of a non-metal or metalloid to those atoms.", "Electrons between the atoms, as in an electride, count as an atom's unless the density has a maximum there."], "values": {"mean_charges_e": {"Sc": 1.03, "Zr": 0.63, "Zn": -1.32}, "charges_of_unlike_sites_e": {"Zr1": 1.07, "Zr2": 0.42, "Zn1": -1.04, "Zn2": -1.46}, "mean_basin_volumes_Å3": {"Sc": 14.5, "Zr": 20.6, "Zn": 22.2}}, "structure": {"cell": {"a": 3.365, "b": 4.748, "c": 19.684}, "sites": [["Sc", "4i", 0, 0, 0.2329], ["Zr", "2a", 0, 0, 0], ["Zr", "4j", 0.5, 0, 0.3788], ["Zn", "2c", 0.5, 0.5, 0], ["Zn", "4j", 0.5, 0, 0.1182]], "relaxed_in": "r²SCAN", "starting_structure": "a calculated one from the Alexandria database"}, "ground_state": {"method": "r²SCAN", "program": "our DFT code", "energy_above_hull_meV_per_atom": 57, "magnetic_order": "none"}, "run_times": {"this_property": ["Our DFT code, r²SCAN single point with Bader charges (8 atoms, 640 k-points): 39 s on 4 vCPUs (AMD EPYC)."]}}